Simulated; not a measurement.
{"formula": "PdTe2", "space_group": "P-3m1", "property": "relaxed structure and ground state", "method": {"name": "MS2", "program": "VASP 6.6.1", "in_general": "The crystal is relaxed with density functional theory in VASP, a plane-wave PAW code, using MS2, a meta-GGA functional, with spin. DFT starts from a learned potential's guess (PET-MAD or PET-OMat) where that lies near the starting structure, and from the starting structure too where the guess goes far. A few collinear magnetic orders are tried wherever a moment survives, and the relaxation keeps the starting symmetry unless such an order lowers it. All this is at 0 K, for perfectly ordered crystals, without zero-point energy, spin–orbit coupling, a Hubbard U or long-range dispersion forces. VASP gives the energies, forces and stresses, and our own optimiser moves the atoms and the cell, with the stress corrected for the finite cutoff. In our tests, runs on one structure settled in states up to 0.17 eV per atom apart, and volumes were up to 8% too small."}, "values": {"volume_Å3_per_atom": 23.74, "density_g_per_cm3": 8.43, "formation_energy_eV_per_atom": -0.401, "band_gap_eV": 0.0, "magnetic_order": "none"}, "structure": {"cell": {"a": 4.038, "c": 5.045}, "sites": [["Pd", "1a", 0, 0, 0], ["Te", "2d", "1/3", "2/3", 0.2681]], "relaxed_in": "MS2", "starting_structure": "a measured one from the Crystallography Open Database", "before_relaxation": {"space_group": "P-3m1", "cell": {"a": 4.024, "c": 5.113}, "sites": [["Pd", "1a", 0, 0, 0], ["Te", "2d", "1/3", "2/3", 0.2663]]}}, "measured": ["Measured at 113 K: a = 4.024 Å and c = 5.113 Å (Pell et al., Acta Crystallographica C, 1996; COD 2004955). The relaxed volume is 0.6% smaller. In the measured cell, the relaxed fractional coordinates put every atom within 0.01 Å of its measured place."], "notes_on_the_results": {"notes": ["Relaxed PdTe₂: space group P-3m1, 3 atoms in the primitive cell, 23.74 Å³ per atom, 8.43 g/cm³", "Neighbours: Pd has 6 Te at 2.70 Å [PdTe₆ octahedron, angles 83 to 97°]. Te has 3 Pd at 2.70 Å.", "The strongest bonds, judged by their lengths, form layers, and the shortest contact between those is Te–Te at 3.30 Å.", "Formation energy: −0.401 eV per atom, from fcc Pd (space group Fm-3m, ferromagnetic in MS2, unlike the real metal) and trigonal Te (space group P3_121).", "Magnetism: no moments. No lower state came from starting with parallel spins.", "Band gap (MS2): none, so it is a metal. The density of states at the Fermi level, averaged over about 0.1 eV, is 0.48 per eV per atom."]}, "run_times": {"this_calculation": ["VASP, MS2 single point, 3 runs (3 atoms, light settings): from 33 s (72 k-points, spin-polarised) to 64 s (448 k-points, spin-polarised) on 4 vCPUs (AMD EPYC), summing to 2.2 min.", "The learned potential PET-OMat, finite-difference Hessian to precondition DFT's relaxation, 2 runs (3 atoms): 8 to 10 s each on 4 vCPUs.", "VASP, MS2 relaxation (3 atoms, 288 k-points, 6 steps): 3.3 min on 4 vCPUs (AMD EPYC).", "VASP, MS2 relaxation (3 atoms, 1,764 k-points, 3 steps): 3.6 min on 16 vCPUs (AMD EPYC).", "VASP, MS2 single point with band energies (3 atoms, 800 k-points, bands at 195 k-points): 3.5 min on 4 vCPUs (AMD EPYC).", "Together these used 95 vCPU-minutes."]}}